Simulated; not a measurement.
{"formula": "Tl3MnNp2Te6", "space_group": "C2/m", "property": "band gap", "method": {"name": "HSE06, without phonons or spin–orbit coupling", "program": "dft", "known_error": "In our tests HSE06 left no gap in two magnets that are measured to have one of about 1 eV or more."}, "notes": ["The calculation keeps the crystal's symmetry, so it could miss a gap that needs orbitals or charges to order, or atoms to pair.", "The remaining notes are on the crystal's structure and ground state.", "A partly filled 5f shell has several states in r²SCAN, and a calculation can end in one that is up to 0.1 eV per atom above the lowest, with another gap and another ranking of the magnetic orders. In our tests, r²SCAN's volumes for metals with moments on uranium, plutonium or americium ran from 6% too small to 15% too large.", "The ground state's moments on neptunium are the spins alone, without the orbital moments that spin–orbit coupling brings. The real moments on neptunium, and their order, may be quite different, and in many such metals they vanish.", "r²SCAN+rVV10 can give a metal moments that are too large, or that the real one lacks, and can choose the wrong order."], "values": {"band_gap_eV": 0.0}, "structure": {"cell": {"a": 7.615, "b": 13.147, "c": 8.436, "beta": 107.79}, "sites": [["Tl", "2a", 0, 0, 0], ["Tl", "4g", 0, 0.3251, 0], ["Mn", "2d", 0, 0.5, 0.5], ["Np", "4h", 0, 0.1651, 0.5], ["Te", "4i", 0.2537, 0, 0.7193], ["Te", "8j", 0.2292, 0.3413, 0.7101]], "relaxed_in": "r²SCAN+rVV10", "starting_structure": "a calculated one from the Alexandria database"}, "ground_state": {"method": "r²SCAN+rVV10", "program": "dft", "energy_above_hull_meV_per_atom": 35, "band_gap_eV": 0.0, "band_gap_with_spin_orbit_eV": 0.0, "magnetic_order": "ferromagnetic"}, "notes_on_the_results": {"notes": ["Neither spin has a gap at the Fermi level in HSE06.", "The remaining notes are on the crystal's structure and ground state.", "The ground state's Fermi level lies about 0.5 eV below a gap of about 0.5 eV, with 1 hole between them for every 12 atoms. DFT can miss strong correlation in the 5f bands of neptunium, so the real states at the Fermi level may be quite different."]}, "run_times": {"this_property": ["HSE06 single point with band energies (12 atoms, 36 k-points, bands at 9 k-points, spin-polarised): 77 min on 16 vCPUs (Intel Xeon).", "PBEsol+U single point, 3 runs (12 atoms, 8 k-points, spin-polarised): 17 s to 3.5 min each on 4 vCPUs (Intel Xeon), summing to 5.3 min.", "PBEsol+U search for the lowest filling of the orbitals (12 atoms, 8 k-points, spin-polarised, light settings): 3.7 min on 4 vCPUs (Intel Xeon).", "HSE06 single point with band energies, with its SCF unconverged, 2 runs (12 atoms, 36 k-points, bands at 9 k-points, spin-polarised): 2.8 to 4.2 min each on 32 vCPUs (Intel Xeon).", "Together these used 25 vCPU-hours."]}}